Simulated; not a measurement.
{"defect": "interstitial O", "place": "2.0 Å from the electrode's outer plane at interface 1", "stack": "amorphous SiO₂ between Pt(111) electrodes", "series": ["Interstitial O, in a stack of amorphous SiO₂ between Pt(111) electrodes, by its depth", "Interstitial O at the interface, for amorphous SiO₂ between electrodes, by the electrode", "Interstitials at interface 1, in a stack of amorphous SiO₂ between Pt(111) electrodes, by the element"], "model": "The clean cell has 189 atoms and an area of 101 Å², with sides of 10.0 and 10.0 Å. It repeats the electrode and the oxide with no vacuum, so it's a shorted capacitor with two interfaces, whose outer planes of metal are 21.1 Å apart. The electrode is 5 atomic planes of fcc Pt(111). It has r²SCAN's lattice. The oxide has its exact formula, with no further oxygen for the electrode. The learned potential PET-MAD melted the oxide and cooled it over 19 ps to its bulk's density, with springs that kept the electrode whole, the silica fully bonded and the layers from mixing. r²SCAN took the lowest of 2 such stacks, tried 28 local disturbances on it (none of the last round lowered it by over 0.06 eV), and relaxed its atoms and period. It is one model, and a real interface has many structures. A barrier comes from a straight line through the oxide's inner potentials, extended towards the metal, though in a glass they can bend. ", "method": "Plane-wave PAW DFT, with waves that fade out about a cutoff of 510 eV and end at 561, a shifted 2×2×1 k-mesh and 0.2 eV of Gaussian smearing, extrapolated to none. The meta-GGA r²SCAN relaxed all the atoms. The screened hybrid HSE06, the meta-GGA LAK and the GGA PBEsol are single points on its structures. Each functional's last run had a search for lower electronic states, and a free spin unless a note says otherwise. A hybrid gives the oxide the widest gap of these, and is the least suited to the metal. The learned potential PET-MAD tried it in 14 voids of this region, and relaxed 28 more starts around the best. r²SCAN relaxed 4 of the resulting forms. Before r²SCAN's lowest form was chosen, another learned potential relaxed 64 distortions of the best so far, and r²SCAN relaxed 3 of the new forms that it gave. The lattice is the clean stack's. Every formation energy includes r²SCAN's step to a 4×4×1 mesh, which is −0.00 eV. The oxide's band edges are its bulk's in the same functional, lined up by the potential at its inner atoms. A glass's lie in the tails of its bands. The cell is neutral, so any charge on the defect comes from the electrodes, whose Fermi level sets it. Every value is for this cell's 9.9 × 10¹³ defects per cm², with no correction to a lone defect. Inside the oxide that density favours smaller charges, lowers a positive defect's levels and raises a negative one's. No value has vibrations or temperature.", "known_errors": "Against 10 measured barriers for electrons, in stacks with stoichiometric interfaces, HSE06 was 1.34 eV off on average (42% of their size), mostly too low. That failed our check, as it did no better between like cases than predicting no change. Against 8 measured barriers for electrons, in stacks with oxidised interfaces, HSE06 was 0.80 eV off on average (25% of their size), mostly too low. That failed our check, as it did no better between like cases than predicting no change. A defect's shift of the barrier had the measured sign in 9 of 9 cases in HSE06, as a median over sites, though 7 of those medians were under 0.1 eV. No formation energy or size of a shift was checked. Where this model's barriers differ from a real gate's, a defect inside the oxide can take another charge there, and its energy differs by about its charge times that. In r²SCAN, doubling the cell's area (at one k-point) lowered the formation energies of charged defects inside the oxide by 0.07 to 0.21 eV in HfO₂ (four cases, averaging 3.5% of their mean size) and by 0.4 to 0.5 eV in SiO₂ (three, 23%). It moved two in amorphous Al₂O₃ by −0.1 and +0.7 eV, the second of which had rebuilt the small cell's glass, and two at an interface by up to 0.06 eV. A harder search, from other random starts, agreed within 0.02 eV in 22 of 23 sampled cases, and lowered one O vacancy in a glass by 1.4 eV (23%). Both used only PET-MAD. Further starts from another learned potential lowered 5 of 50 cases by over 0.1 eV, by a median of 0.4 eV (19%) and up to 4.8, and the method says whether this case had those. No search annealed, so a lower form can still be missed, above all in a glass.", "notes": ["With a free spin HSE06 makes a false magnet of this electrode (0.54 μB on its average atom), so its values here have no spin.", "With a free spin LAK makes a false magnet of this electrode (0.50 μB on its average atom), so its values here have no spin."], "conventions": "A formation energy exchanges atoms with O₂ molecules. Edges and peaks count from the Fermi level, and the near atoms' places from the defect, with z rising through the oxide from interface 1 to 2. The barrier runs from the Fermi level to the oxide's conduction edge. The bands' shift fades towards a far electrode because the two are shorted. The barrier's shift follows that of the bands back to the nearer interface, and a positive one raises the electrode's effective work function. A peak is one in the density of Kohn–Sham states on the oxide's atoms near the defect, between −5 and +2.8 eV, and isn't a charge transition level. An orbital of both spins that lay wholly on those atoms would count as two states.", "formation_energy_eV": {"HSE06": -1.41, "LAK": -1.59, "r²SCAN": -1.69, "PBEsol": -1.66}, "electron_barrier_of_the_clean_interface_eV": {"HSE06": 3.89, "LAK": 3.2, "r²SCAN": 3.5, "PBEsol": 3.14}, "shift_of_that_barrier_eV": {"HSE06": 0.35, "LAK": 0.33, "r²SCAN": 0.32, "PBEsol": 0.3}, "agreement_of_the_functionals": {"formation_energy": "the same sign in all, with a spread of 0.28 eV, or 18% of its mean size", "shift_of_the_barrier": "the same sign in all, with a spread of 0.05 eV, or 15% of its mean size"}, "relaxed_structure": {"r²SCAN": {"bonds_angstrom": {"O190": {"Si103": 1.64, "Pt75": 2.0}}, "largest_move_of_a_host_atom_angstrom": {"within 5 Å": 0.34, "beyond": 0.23}, "near_atoms_angstrom": {"O190": [0.0, 0.0, 0.0], "Si103": [-1.47, -0.64, 0.35], "Pt75": [0.2, -0.42, -1.95], "O108": [-1.14, -1.89, 1.35], "O147": [-2.38, 0.47, 1.14], "Pt72": [-1.79, 1.52, -2.08], "Pt71": [-2.49, -1.14, -1.68], "Pt61": [0.94, 2.26, -2.08], "Si124": [0.09, -2.23, 2.34], "O94": [1.49, -2.49, 1.55], "O126": [-1.02, 2.62, 1.78], "Si109": [-2.4, 2.1, 1.11], "O164": [0.28, -1.02, 3.39], "Pt64": [2.91, 0.21, -2.06], "O137": [-2.44, 2.7, -0.41], "Pt63": [1.99, -2.48, -2.01], "Pt74": [-0.67, -3.16, -1.97]}}}, "other_minima_without_the_electronic_search": {"r²SCAN": [{"eV_higher": 0.47, "bonded_to": "three Pt"}, {"eV_higher": 0.64, "bonded_to": "three Pt"}, {"eV_higher": 1.0, "bonded_to": "three Pt"}, {"eV_higher": 1.05, "bonded_to": "three Pt"}]}, "electrons": {"HSE06": {"oxide_edges_nearest_the_defect_in_the_clean_stack_eV": {"valence": -3.58, "conduction": 3.89}, "those_edges_as_the_layer_of_defects_shifts_them_eV": {"valence": -3.31, "conduction": 4.16}, "peaks_that_it_adds_in_that_gap": "none found", "bader_electrons_gained_by_the_electrode": -0.91, "bader_charges": {"O190": -1.28, "Si103": 3.1, "Pt75": 0.29}, "their_changes_from_the_clean_stack": {"Si103": 0.3, "Pt75": 0.75}, "shift_of_the_oxide's_bands_eV_by_distance_from_that_interface": {"5 Å": 0.28, "8 Å": 0.25, "11 Å": 0.19, "14 Å": 0.15, "17 Å": 0.09}}, "LAK": {"oxide_edges_nearest_the_defect_in_the_clean_stack_eV": {"valence": -3.02, "conduction": 3.2}, "those_edges_as_the_layer_of_defects_shifts_them_eV": {"valence": -2.76, "conduction": 3.46}, "peaks_that_it_adds_in_that_gap": "none found", "bader_electrons_gained_by_the_electrode": -0.96, "bader_charges": {"O190": -1.31, "Si103": 3.16, "Pt75": 0.31}, "their_changes_from_the_clean_stack": {"Si103": 0.29, "Pt75": 0.79}, "shift_of_the_oxide's_bands_eV_by_distance_from_that_interface": {"5 Å": 0.27, "8 Å": 0.24, "11 Å": 0.18, "14 Å": 0.14, "17 Å": 0.08}}, "r²SCAN": {"oxide_edges_nearest_the_defect_in_the_clean_stack_eV": {"valence": -2.86, "conduction": 3.5}, "those_edges_as_the_layer_of_defects_shifts_them_eV": {"valence": -2.61, "conduction": 3.75}, "peaks_that_it_adds_in_that_gap": "none found", "bader_electrons_gained_by_the_electrode": -0.91, "bader_charges": {"O190": -1.27, "Si103": 3.12, "Pt75": 0.28}, "their_changes_from_the_clean_stack": {"Si103": 0.3, "Pt75": 0.76}, "spin_on_the_near_atoms_muB": 0.0, "shift_of_the_oxide's_bands_eV_by_distance_from_that_interface": {"5 Å": 0.26, "8 Å": 0.23, "11 Å": 0.18, "14 Å": 0.13, "17 Å": 0.08}}, "PBEsol": {"oxide_edges_nearest_the_defect_in_the_clean_stack_eV": {"valence": -2.49, "conduction": 3.14}, "those_edges_as_the_layer_of_defects_shifts_them_eV": {"valence": -2.26, "conduction": 3.37}, "peaks_that_it_adds_in_that_gap": [{"eV": -0.72, "state": "filled", "states_on_the_near_atoms": 0.5, "mostly_on": ["O190"]}], "bader_electrons_gained_by_the_electrode": -0.84, "bader_charges": {"O190": -1.22, "Si103": 2.99, "Pt75": 0.25}, "their_changes_from_the_clean_stack": {"Si103": 0.33, "Pt75": 0.69}, "spin_on_the_near_atoms_muB": 0.0, "shift_of_the_oxide's_bands_eV_by_distance_from_that_interface": {"5 Å": 0.24, "8 Å": 0.21, "11 Å": 0.16, "14 Å": 0.12, "17 Å": 0.07}}}, "run_times": ["survey of an interstitial's places with the learned potential PET-MAD (190 atoms): 55 s on 16 vCPUs (AMD EPYC).", "search of the defect's forms with the learned potential PET-MAD (190 atoms): 236 s on 16 vCPUs (AMD EPYC).", "relaxation with r²SCAN, 8 runs (189 to 190 atoms): 81 to 647 s each on 16 vCPUs (AMD EPYC, Intel Xeon).", "single point with r²SCAN, 2 runs (189 to 190 atoms): 969 to 1,032 s each on 16 vCPUs (AMD EPYC).", "relaxations with a learned potential, and not DFT (190 atoms): 11 s on one shared H100.", "single point with r²SCAN, 2 runs (189 to 190 atoms): 101 to 143 s each on 32 vCPUs (AMD EPYC).", "single point with HSE06, 3 runs (189 to 190 atoms): 49 to 254 s each on one H200.", "single point with LAK, 3 runs (189 to 190 atoms): 237 to 2,340 s each on 16 vCPUs (AMD EPYC).", "single point with PBEsol, 2 runs (189 to 190 atoms): 402 to 429 s each on 16 vCPUs (AMD EPYC)."]}